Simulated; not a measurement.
{"material": "amorphous SiO₂/largely crystalline HfO₂ with an oxide layer of Zr", "family": "dipole layers between amorphous silica and largely crystalline hafnia", "design": {"dopant": "Zr", "codopant": null, "share": 50}, "added_cations_1e14_per_cm2": {"Zr": 7.26}, "method": "Learned potentials made this structure. NEP89 quenched the two films, and PET-MAD relaxed them, and then, with every mass set to 25 u, melted the middle of the stack at 5000 K, held it at 3200 K for 4.5 ps, cooled it to 1400 K in 9 ps and then to 100 K, and relaxed it. r²SCAN at 500 eV (PAW, Γ point, dipole correction) then relaxed it for up to 12 steps, towards 0.12 eV/Å. Atoms tagged 0 stayed where the potentials put them, and those tagged 2 moved as one body. The undoped stacks' and crystalline oxides' values were calculated beforehand in the DFT code, with the same PAW files. A threshold shift is the vacuum step of a blank, which is the same stack with a layer of HfO₂, less this stack's.", "check_against_measurements": "This method missed its check: for six elements, differences between mean shifts were 0.32 V off, where 0.25 was allowed and predicting no change gives 0.44. That supports a large change's direction, and not its size. The other quantities are unchecked. No measured shift was compared for Zr.", "limits": "There is no silicon channel, gate metal or fixed charge, and the layer was put at the interface by hand. The potentials have no explicit long-range electrostatics. PET-MAD's energies favour large dipoles more than r²SCAN's do, so it probably exaggerates differences between layers. The slab's free faces can set its gap. The melt's height is fixed by an assumed volume for each oxide, which the added thickness mostly repeats.", "note": "This is one small glass. Its step scatters from glass to glass by 0.6 to 1.2 V, depending on the layer, so only the mean of many is a prediction. A state's shares are as the DFT code divides it among the atoms, and another division would give other shares.", "zero_of_the_shifts": "The blank only adds HfO₂ to HfO₂, which should shift nothing, yet its vacuum step lies 0.26 ± 0.05 V from that of the stack with no layer, for an unknown cause. So the zero of these shifts is unsure by about that much, and those from the blank were mostly more negative than the measured ones. This layer's mean shift is negative from the blank and positive from the stack with no layer, so the calculation doesn't show which way it moves a threshold.", "threshold_shift_of_all_cells_V": {"mean": -0.075, "standard_error": 0.065, "cells": 125, "mean_from_the_stack_with_no_layer": 0.199}, "r2SCAN": {"vacuum_step_hafnia_less_silica_eV": -1.833, "slab_gap_eV": 3.981, "highest_filled_state_shares": {"O": 0.96, "Si": 0.0, "Hf": 0.03, "Zr": 0.01}, "lowest_empty_state_shares": {"O": 0.42, "Si": 0.0, "Hf": 0.4, "Zr": 0.17}, "threshold_shift_V": 0.778, "largest_force_left_eV_per_angstrom": 0.091, "dopants": {"Zr": {"effective_coordination_number": 4.98, "oxygen_bond_angstrom": 2.06, "share_of_its_oxygens_on_Si": 0.27, "share_of_its_oxygens_on_Hf": 0.64}}, "Si_O_Si_bridges": 43, "oxygens_on_one_Si": 10, "O_O_bonds": 0}, "structure_from_the_learned_potentials": {"cell_angstrom": [10.5, 10.5, 29.0], "elements": "O Si O O O Si Si Si Si O O Si O O Si O O Si O O O Si O O O O O Si Si Si O O O O O Si O Si O Si O O O Si Si O O O Si Si O O Si O Si O O O O O O Si O O Si O O O O O O Si Hf O O Hf O Hf O Hf O O Hf O Hf O O O O O Hf Hf Hf O O Hf O O O Hf O Hf O Hf O O O O Hf Hf Hf Hf O Hf O O O Hf O O O O O Hf O Hf O O O O Hf O O O O Hf O O O O O Hf O O Zr Zr O Zr O O O O O Zr Zr Zr O Zr O O O Zr O O O O O O", "tags": "000101101000011110101101111000110100010111000001100111101000011001010111222211211122221111112221221122221111221112222112212122111112211121222211111111111111111111111111", "positions_angstrom": [[9.705, 2.914, 5.189], [5.353, 4.503, 6.6], [2.316, 9.972, 5.714], [6.071, 3.834, 10.496], [0.91, 6.389, 7.53], [8.548, 5.232, 13.061], [4.763, 9.206, 11.364], [0.956, 6.766, 5.93], [2.363, 7.406, 11.311], [6.154, 0.969, 7.795], [7.594, 1.298, 5.627], [10.492, 2.656, 8.339], [0.578, 3.699, 7.244], [7.464, 9.141, 9.599], [4.867, 2.803, 10.879], [1.626, 7.367, 9.867], [1.901, 10.349, 10.377], [9.18, 1.547, 5.966], [5.126, 9.96, 9.976], [6.654, 5.392, 6.22], [0.992, 3.563, 11.599], [2.145, 10.097, 11.968], [1.204, 1.643, 8.717], [1.406, 0.63, 12.978], [8.553, 6.818, 13.324], [8.504, 9.868, 12.153], [9.217, 4.857, 11.629], [7.882, 5.614, 7.226], [3.874, 9.891, 6.25], [2.011, 6.292, 8.715], [9.319, 4.34, 14.195], [6.563, 6.393, 9.889], [5.508, 2.968, 6.083], [2.252, 5.888, 11.896], [10.183, 0.298, 5.616], [0.75, 9.684, 6.179], [4.953, 0.424, 5.548], [7.704, 7.511, 9.448], [9.308, 1.839, 7.564], [2.203, 4.482, 11.054], [9.892, 10.313, 9.934], [3.537, 3.636, 11.236], [0.666, 5.363, 5.107], [6.073, 1.426, 6.23], [3.725, 6.947, 6.413], [9.153, 5.271, 6.381], [5.13, 4.514, 8.221], [2.071, 4.855, 9.461], [9.898, 3.437, 11.263], [10.303, 4.247, 5.923], [4.221, 5.457, 5.955], [9.827, 3.256, 9.663], [0.824, 0.09, 9.184], [7.856, 9.93, 14.745], [6.332, 4.855, 9.309], [3.804, 10.355, 7.814], [9.171, 2.24, 12.091], [2.442, 7.147, 5.477], [4.506, 8.368, 6.176], [0.769, 9.697, 7.812], [0.193, 8.203, 5.713], [8.778, 9.342, 10.618], [3.909, 7.837, 11.078], [7.91, 7.113, 7.876], [4.909, 0.551, 8.764], [1.666, 8.548, 12.245], [7.689, 4.542, 8.447], [4.498, 1.871, 9.613], [3.37, 6.848, 8.009], [3.741, 10.193, 12.2], [9.02, 7.675, 10.468], [1.21, 1.321, 14.429], [0.91, 6.553, 23.454], [0.902, 2.551, 21.886], [0.91, 5.076, 22.07], [4.408, 1.299, 23.467], [9.523, 3.715, 20.194], [6.369, 2.57, 16.722], [2.66, 5.402, 23.886], [0.863, 3.008, 19.319], [1.424, 7.735, 18.069], [7.346, 0.8, 17.287], [6.157, 3.962, 22.36], [6.16, 0.151, 23.893], [0.906, 1.296, 23.466], [7.906, 10.33, 22.072], [6.118, 8.828, 20.169], [2.834, 3.616, 20.051], [0.95, 5.12, 18.888], [2.331, 9.072, 20.226], [9.017, 4.896, 18.497], [4.775, 2.65, 19.783], [7.908, 6.552, 23.457], [4.404, 7.8, 21.879], [0.908, 10.331, 22.065], [5.939, 6.167, 16.821], [2.657, 2.593, 23.841], [7.903, 2.552, 21.881], [4.238, 4.726, 13.744], [3.06, 1.716, 16.935], [6.16, 7.842, 23.834], [7.907, 1.301, 23.465], [4.409, 10.327, 22.078], [2.658, 3.96, 22.365], [9.796, 8.949, 20.179], [3.875, 5.734, 16.493], [9.944, 1.291, 19.78], [6.309, 1.118, 19.983], [6.158, 9.214, 22.362], [9.657, 9.217, 22.351], [5.977, 10.25, 18.508], [3.229, 5.181, 18.464], [10.347, 10.357, 17.509], [4.408, 6.547, 23.462], [2.652, 7.845, 23.832], [9.65, 2.596, 23.843], [7.904, 7.802, 21.872], [0.9, 7.018, 19.874], [7.668, 3.285, 18.203], [9.659, 5.407, 23.884], [4.407, 5.076, 22.071], [9.441, 6.316, 19.961], [9.658, 7.847, 23.822], [4.118, 8.064, 19.732], [4.404, 2.548, 21.881], [2.656, 9.213, 22.357], [7.02, 4.733, 13.04], [4.423, 2.691, 15.615], [1.998, 1.334, 18.72], [9.342, 7.85, 17.812], [0.252, 7.139, 16.526], [9.659, 0.152, 23.882], [6.158, 5.401, 23.885], [9.999, 8.487, 15.408], [10.089, 1.373, 14.738], [8.07, 2.173, 19.855], [2.653, 0.15, 23.885], [2.818, 6.422, 20.086], [7.907, 5.079, 22.069], [0.91, 7.801, 21.868], [6.155, 2.593, 23.836], [9.656, 3.964, 22.366], [6.316, 3.664, 20.361], [4.859, 1.487, 17.904], [0.674, 10.235, 19.227], [5.78, 3.479, 13.786], [9.512, 5.512, 16.656], [10.475, 3.936, 15.697], [4.226, 9.438, 18.293], [2.332, 3.548, 17.187], [1.585, 2.933, 14.592], [2.095, 0.627, 15.598], [7.351, 6.092, 18.4], [3.051, 4.468, 15.198], [8.761, 9.555, 16.65], [7.283, 8.256, 13.745], [4.806, 3.964, 18.289], [8.046, 7.762, 19.488], [6.442, 7.426, 15.383], [6.444, 4.452, 15.95], [7.121, 2.117, 14.755], [8.485, 1.047, 13.545], [5.416, 2.188, 12.277], [7.198, 8.82, 17.867], [10.213, 3.191, 17.624], [5.962, 8.776, 12.36], [1.263, 5.534, 15.465], [4.778, 6.652, 18.534]]}, "structure_after_r2SCAN": {"cell_angstrom": [10.5, 10.5, 29.0], "elements": "O Si O O O Si Si Si Si O O Si O O Si O O Si O O O Si O O O O O Si Si Si O O O O O Si O Si O Si O O O Si Si O O O Si Si O O Si O Si O O O O O O Si O O Si O O O O O O Si Hf O O Hf O Hf O Hf O O Hf O Hf O O O O O Hf Hf Hf O O Hf O O O Hf O Hf O Hf O O O O Hf Hf Hf Hf O Hf O O O Hf O O O O O Hf O Hf O O O O Hf O O O O Hf O O O O O Hf O O Zr Zr O Zr O O O O O Zr Zr Zr O Zr O O O Zr O O O O O O", "tags": "000101101000011110101101111000110100010111000001100111101000011001010111222211211122221111112221221122221111221112222112212122111112211121222211111111111111111111111111", "positions_angstrom": [[9.705, 2.914, 5.189], [5.353, 4.503, 6.6], [2.316, 9.972, 5.714], [6.062, 3.871, 10.497], [0.91, 6.389, 7.53], [8.691, 5.367, 12.937], [4.776, 9.16, 11.31], [0.956, 6.766, 5.93], [2.365, 7.373, 11.303], [6.154, 0.969, 7.795], [7.594, 1.298, 5.627], [10.492, 2.656, 8.339], [0.578, 3.699, 7.244], [7.478, 9.176, 9.508], [4.89, 2.796, 10.864], [1.6, 7.34, 9.877], [1.949, 10.284, 10.315], [9.18, 1.547, 5.966], [5.141, 9.938, 9.942], [6.654, 5.392, 6.22], [1.022, 3.54, 11.562], [2.188, 10.056, 11.905], [1.204, 1.643, 8.717], [1.43, 0.645, 12.832], [8.798, 6.931, 13.286], [8.496, 9.905, 12.056], [9.344, 4.98, 11.504], [7.882, 5.614, 7.226], [3.874, 9.891, 6.25], [2.011, 6.292, 8.715], [9.42, 4.38, 14.016], [6.546, 6.42, 9.87], [5.508, 2.968, 6.083], [2.272, 5.858, 11.898], [10.183, 0.298, 5.616], [0.75, 9.684, 6.179], [4.953, 0.424, 5.548], [7.684, 7.536, 9.424], [9.308, 1.839, 7.564], [2.234, 4.464, 11.031], [9.916, 10.343, 9.909], [3.546, 3.596, 11.236], [0.666, 5.363, 5.107], [6.073, 1.426, 6.23], [3.725, 6.947, 6.413], [9.153, 5.271, 6.381], [5.13, 4.514, 8.221], [2.105, 4.85, 9.447], [9.937, 3.51, 11.201], [10.303, 4.247, 5.923], [4.221, 5.457, 5.955], [9.828, 3.313, 9.616], [0.851, 0.09, 9.164], [8.011, 9.94, 14.618], [6.328, 4.876, 9.299], [3.804, 10.355, 7.814], [9.166, 2.333, 12.003], [2.442, 7.147, 5.477], [4.506, 8.368, 6.176], [0.769, 9.697, 7.812], [0.193, 8.203, 5.713], [8.779, 9.374, 10.532], [3.906, 7.802, 11.035], [7.91, 7.113, 7.876], [4.909, 0.551, 8.764], [1.694, 8.527, 12.24], [7.689, 4.542, 8.447], [4.504, 1.867, 9.607], [3.37, 6.848, 8.009], [3.778, 10.146, 12.17], [8.991, 7.706, 10.452], [1.339, 1.346, 14.285], [1.211, 6.593, 23.143], [1.202, 2.591, 21.575], [1.21, 5.116, 21.759], [4.708, 1.339, 23.155], [9.8, 3.764, 19.888], [6.599, 2.638, 16.516], [2.96, 5.443, 23.575], [1.143, 3.058, 18.997], [1.69, 7.828, 17.783], [7.691, 0.923, 17.137], [6.458, 4.003, 22.049], [6.46, 0.191, 23.581], [1.207, 1.336, 23.155], [8.206, 10.37, 21.761], [6.405, 8.878, 19.869], [3.138, 3.664, 19.77], [1.249, 5.176, 18.604], [2.656, 9.142, 19.931], [9.258, 4.966, 18.227], [5.065, 2.67, 19.496], [8.209, 6.592, 23.146], [4.705, 7.84, 21.567], [1.208, 10.371, 21.753], [6.142, 6.172, 16.586], [2.957, 2.633, 23.529], [8.204, 2.593, 21.569], [4.437, 4.821, 13.529], [3.321, 1.767, 16.66], [6.461, 7.882, 23.523], [8.208, 1.341, 23.153], [4.71, 10.368, 21.766], [2.958, 4.001, 22.053], [10.104, 8.992, 19.876], [4.075, 5.759, 16.264], [10.242, 1.342, 19.495], [6.588, 1.164, 19.718], [6.458, 9.254, 22.051], [9.958, 9.257, 22.039], [6.267, 10.287, 18.236], [3.487, 5.186, 18.226], [10.704, 10.448, 17.261], [4.709, 6.587, 23.15], [2.952, 7.885, 23.52], [9.951, 2.637, 23.531], [8.204, 7.842, 21.56], [1.172, 7.074, 19.569], [7.922, 3.382, 17.924], [9.96, 5.448, 23.573], [4.708, 5.116, 21.76], [9.72, 6.381, 19.644], [9.959, 7.888, 23.51], [4.407, 8.084, 19.432], [4.705, 2.589, 21.57], [2.957, 9.254, 22.045], [7.14, 4.967, 12.868], [4.62, 2.767, 15.358], [2.32, 1.385, 18.48], [9.635, 7.933, 17.497], [0.542, 7.228, 16.224], [9.96, 0.193, 23.571], [6.459, 5.441, 23.574], [10.371, 8.656, 15.154], [10.226, 1.426, 14.636], [8.367, 2.2, 19.524], [2.954, 0.191, 23.574], [3.079, 6.482, 19.808], [8.208, 5.12, 21.758], [1.211, 7.842, 21.556], [6.456, 2.634, 23.524], [9.957, 4.005, 22.054], [6.583, 3.716, 20.05], [5.123, 1.476, 17.61], [1.01, 10.292, 18.973], [5.99, 3.608, 13.613], [9.784, 5.593, 16.409], [10.655, 3.984, 15.449], [4.556, 9.406, 17.96], [2.553, 3.575, 16.975], [1.761, 2.949, 14.403], [2.304, 0.658, 15.384], [7.619, 6.184, 18.107], [3.235, 4.515, 14.955], [9.111, 9.67, 16.412], [7.407, 8.302, 13.583], [5.093, 3.939, 17.951], [8.34, 7.836, 19.182], [6.554, 7.468, 15.187], [6.668, 4.49, 15.671], [7.277, 2.149, 14.568], [8.599, 1.073, 13.425], [5.503, 2.189, 12.232], [7.524, 8.914, 17.585], [10.444, 3.237, 17.353], [6.018, 8.721, 12.235], [1.475, 5.575, 15.179], [5.059, 6.608, 18.322]]}, "run_times": ["melt and quench of 2 cells with the learned potential PET-MAD, 64 runs (168 atoms): 2,068 to 5,684 s each on 4 vCPUs (AMD EPYC, Intel Xeon).", "r²SCAN relaxation, 127 runs (168 atoms): 86 to 1,013 s each on 16 vCPUs (AMD EPYC, Intel Xeon).", "HSE06 single point, 4 runs (168 atoms): 453 to 601 s each on 16 vCPUs (AMD EPYC)."]}